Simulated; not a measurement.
{"formula": "C8H20N2O10", "space_group": "P2_1/c", "property": "electric field gradients and quadrupole couplings", "method": {"name": "r²SCAN+rVV10", "program": "dft", "known_error": "In our tests on 74 crystals, 83 quadrupole couplings of various elements lay typically 10% from the measured ones, and within 25% four times in five, though small ones can be far off."}, "notes": ["The gradients are for atoms at rest. Vzz is the tensor's principal value of largest size. A coupling is the size of eQVzz/h, for the isotope's tabulated quadrupole moment Q (Stone, IAEA, INDC(NDS)-0833, 2021). A site's number counts its element's sites in the structure's order.", "Our tests had no ²H, and no ¹⁴N in a molecule. Where water or a CH₃, NH₃ or NH₄ group turns, a measured coupling is an average, and can be far smaller.", "The remaining notes are on the crystal's structure and ground state.", "In a crystal of molecules, the gap in r²SCAN+rVV10 was typically 35 to 45% narrower than by G₀W₀ in our tests."], "caution": "Some of these results are doubtful; see the notes after them.", "values": {"sites": {"C1": {"Vzz_1e21_V_per_m2": 4.12, "asymmetry": 0.06}, "C2": {"Vzz_1e21_V_per_m2": 3.81, "asymmetry": 0.31}, "C3": {"Vzz_1e21_V_per_m2": 3.32, "asymmetry": 0.34}, "C4": {"Vzz_1e21_V_per_m2": 3.96, "asymmetry": 0.57}, "H1": {"Vzz_1e21_V_per_m2": 2.7, "asymmetry": 0.1, "isotope": "2H", "quadrupole_coupling_size_MHz": 0.187, "highest_NQR_line_MHz": 0.145}, "H2": {"Vzz_1e21_V_per_m2": 2.66, "asymmetry": 0.07, "isotope": "2H", "quadrupole_coupling_size_MHz": 0.184, "highest_NQR_line_MHz": 0.141}, "H3": {"Vzz_1e21_V_per_m2": 2.7, "asymmetry": 0.08, "isotope": "2H", "quadrupole_coupling_size_MHz": 0.186, "highest_NQR_line_MHz": 0.144}, "H4": {"Vzz_1e21_V_per_m2": 2.61, "asymmetry": 0.08, "isotope": "2H", "quadrupole_coupling_size_MHz": 0.18, "highest_NQR_line_MHz": 0.139}, "H5": {"Vzz_1e21_V_per_m2": 3.39, "asymmetry": 0.16, "isotope": "2H", "quadrupole_coupling_size_MHz": 0.235, "highest_NQR_line_MHz": 0.185}, "H6": {"Vzz_1e21_V_per_m2": 2.59, "asymmetry": 0.04, "isotope": "2H", "quadrupole_coupling_size_MHz": 0.179, "highest_NQR_line_MHz": 0.136}, "H7": {"Vzz_1e21_V_per_m2": 2.47, "asymmetry": 0.06, "isotope": "2H", "quadrupole_coupling_size_MHz": 0.171, "highest_NQR_line_MHz": 0.131}, "H8": {"Vzz_1e21_V_per_m2": 0.7, "asymmetry": 0.2, "isotope": "2H", "quadrupole_coupling_size_MHz": 0.049, "highest_NQR_line_MHz": 0.039}, "H9": {"Vzz_1e21_V_per_m2": 2.43, "asymmetry": 0.04, "isotope": "2H", "quadrupole_coupling_size_MHz": 0.168, "highest_NQR_line_MHz": 0.128}, "H10": {"Vzz_1e21_V_per_m2": 2.54, "asymmetry": 0.06, "isotope": "2H", "quadrupole_coupling_size_MHz": 0.176, "highest_NQR_line_MHz": 0.134}, "O1": {"Vzz_1e21_V_per_m2": -13.0, "asymmetry": 0.42, "isotope": "17O", "quadrupole_coupling_size_MHz": 8.02, "highest_NQR_line_MHz": 2.33}, "O2": {"Vzz_1e21_V_per_m2": -16.6, "asymmetry": 0.91, "isotope": "17O", "quadrupole_coupling_size_MHz": 10.3, "highest_NQR_line_MHz": 2.75}, "O3": {"Vzz_1e21_V_per_m2": -10.5, "asymmetry": 0.82, "isotope": "17O", "quadrupole_coupling_size_MHz": 6.52, "highest_NQR_line_MHz": 1.78}, "O4": {"Vzz_1e21_V_per_m2": -14.0, "asymmetry": 0.25, "isotope": "17O", "quadrupole_coupling_size_MHz": 8.67, "highest_NQR_line_MHz": 2.57}, "O5": {"Vzz_1e21_V_per_m2": 11.3, "asymmetry": 0.27, "isotope": "17O", "quadrupole_coupling_size_MHz": 6.98, "highest_NQR_line_MHz": 2.06}, "N": {"Vzz_1e21_V_per_m2": 3.0, "asymmetry": 0.09, "Vzz_axis": "towards a neighbouring C", "isotope": "14N", "quadrupole_coupling_size_MHz": 1.48, "highest_NQR_line_MHz": 1.14}}}, "structure": {"cell": {"a": 4.843, "b": 11.035, "c": 12.811, "beta": 106.8}, "sites": [["C", "4e", 0.0166, 0.152, 0.3956], ["C", "4e", 0.0951, 0.5268, 0.4663], ["C", "4e", 0.3956, 0.1719, 0.729], ["C", "4e", 0.4674, 0.7117, 0.8568], ["H", "4e", 0.0194, 0.1277, 0.3132], ["H", "4e", 0.0522, 0.2496, 0.4073], ["H", "4e", 0.1902, 0.102, 0.4531], ["H", "4e", 0.162, 0.182, 0.6974], ["H", "4e", 0.2649, 0.6347, 0.0197], ["H", "4e", 0.3426, 0.017, 0.8094], ["H", "4e", 0.318, 0.5352, 0.6975], ["H", "4e", 0.4238, 0.6479, 0.4492], ["H", "4e", 0.4169, 0.5108, 0.1913], ["H", "4e", 0.4733, 0.2295, 0.801], ["O", "4e", 0.051, 0.0076, 0.87], ["O", "4e", 0.2588, 0.6183, 0.0941], ["O", "4e", 0.2843, 0.6022, 0.5159], ["O", "4e", 0.3033, 0.6444, 0.8875], ["O", "4e", 0.4585, 0.1798, 0.1079], ["N", "4e", 0.4656, 0.0448, 0.7597]], "relaxed_in": "r²SCAN+rVV10", "starting_structure": "a measured one from the Crystallography Open Database"}, "ground_state": {"method": "r²SCAN+rVV10", "program": "dft", "energy_above_hull_meV_per_atom": 130, "magnetic_order": "none"}, "notes_on_the_results": {"notes": ["Among the atoms of N, Vzz lies along 2 different directions.", "By Löwdin's projections, N's p orbital along the axis of Vzz holds 1.25 electrons, and the two across it 1.42 each on average. These counts move charge from anions to cations, so they compare only between sites with like neighbours, and to about 0.03 electron. In our tests an imbalance of under 0.2 electron followed the gradient poorly.", "Where the asymmetry is near 1, Vzz's sign and axis say little.", "The remaining notes are on the crystal's structure and ground state.", "Its volume ends 7% smaller than in the measured structure from which it began. The calculation leaves out thermal and zero-point expansion."]}, "run_times": {"this_property": ["r²SCAN+rVV10 single point with electric field gradients (80 atoms, 72 k-points): 53 s on 16 vCPUs (Intel Xeon).", "r²SCAN+rVV10 single point (80 atoms, 72 k-points): 28 s on 16 vCPUs (AMD EPYC).", "Together these used 22 vCPU-minutes."]}}